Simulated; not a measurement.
{"title": "A matched pair for the selective deposition of Mo: Mo(PhEt)₂, with no inhibitor, on oxidised W and on SiO₂", "precursor": "Mo(PhEt)₂ [bis(ethylbenzene)molybdenum]", "co-reactant": "H₂ [hydrogen]", "series": ["Selective deposition: Mo(PhEt)₂ [bis(ethylbenzene)molybdenum], with no inhibitor, on two surfaces. The first is each member in turn, and the second is amorphous SiO₂ with 4.1 OH per nm²", "Selective deposition: each precursor, with no inhibitor, on two surfaces. The first is amorphous WO₃ with 4.1 OH per nm² (a model of tungsten's native oxide), and the second is amorphous SiO₂ with 4.1 OH per nm²"], "method": "Plane-wave PAW DFT, on periodic slabs. Learned potentials quenched any glass and proposed the poses and paths, and r²SCAN+rVV10 refined the lowest, so it gives the structures, bond lengths and charges. The other functionals' energies are single points on those structures, with hybrids only where the slab has a gap. A lower pose or path may exist, and only a few sorts of first reaction were searched.", "known_errors": "Such calculations failed our test of whether they predict a measured selectivity. A kinetic rule, which we fixed beforehand, turned their energies into a call of growth on one surface, on the other, or with no selectivity. It was right for 22 of 50 published cases (44%), where always saying “no selectivity” is right for 25. Of the 25 selective cases it got 6 and had 3 backwards, and it called 9 of the other 25 selective. Where all the functionals agreed it was right for 19 of 38. On 24 further cases it got 11, as does that same guess. This tests the slabs, the energies and that rule together, and says nothing of any one energy's accuracy. The simpler comparisons of rates that are given here weren't tested themselves, and neither they nor the methods' agreement should be read as a forecast of whether or where a film grows. Each surface is one small, ideal patch, which is taken to stay as it is. A rate is that of the most reactive site that was found, however scarce, so a face with few such sites can seem as reactive as one with many. Steps, grain boundaries, dirt, later reactions, the precursor's decomposition in the gas and the growth of nuclei are left out, so a ratio of first steps' rates isn't a film's selectivity. This method's transition states missed our check against measurements: r²SCAN+rVV10 put 18 of 19, mostly of small molecules on silicon and metals, lower against the gas than experiments do, and was off by 0.38 eV on average (76% of their mean size, or 3.7 decades in a rate at 250 °C), and rev-vdW-DF2 by 0.30 eV (59%). A second check judged r²SCAN+rVV10's mean errors by pass marks that we fixed beforehand. Its measurements are mostly of small molecules, and its desorptions mostly of weakly bound ones, near 200 K. The 55 free-energy barriers to desorption from metals were 22% off, mostly too high, which passes, but is no better than guessing one value for all (rev-vdW-DF2 was 30% off, mostly too low, and misses). Without Au and Ag r²SCAN+rVV10's error is 32%, which would miss. The 31 on bare oxides and graphite were 18% off, which passes (rev-vdW-DF2 was 29% off, and misses). The 20 prefactors of desorption were 1.5 decades off, mostly too high, which only just passes, but is no better than guessing one value for all. The 16 free-energy barriers to a first reaction on metals were 26% off, mostly too low, which misses (rev-vdW-DF2 was 26% off, mostly too low, and misses). The 14 free-energy barriers to a layer's decomposition on metals were 51% off, mostly too high, which misses, and is no better than guessing one value for all (rev-vdW-DF2 was 50% off, and misses). The worst was four times too high, in a perfect layer that left its fragments no free site, and 3 more layers gave no value. The 10 chances that a precursor reacts at a collision were 4.2 decades off, too high in 8, which misses, and is no better than guessing one value for all (rev-vdW-DF2 was 4.0 decades off, too high in 8, and misses). About half of those references are our estimates from the dose that saturates a face, whereas the calculation is for its best site. The 12 chances that H₂ or CH₄ reacts at a collision with a metal were 1.6 decades off, too high in 12, which passes (rev-vdW-DF2 was 1.0 decades off, too high in 10, and passes). The 43 full layers' densities were 27% off, which misses. On metals the outcome was right for 42 of 43 molecules that react on heating, and 18 of 27 that leave whole, which misses. Another 5 of its slowest cases hadn't ended. No rate was checked for a precursor of Mo, Ru or Hf, on a native oxide, or for any precursor on a layer. The SiO₂ slab isn't in its lowest form. The values here count from the slab as it was prepared, unless they say otherwise.", "definitions": "Energies are electronic ones, in eV, with no zero-point term. A binding energy, a top and a reaction energy count from the surface and the molecule apart, and are negative where they lie lower. A reaction's top is its highest saddle, or what stands in for one, and its products may lie higher still. Its barrier is that top above the whole molecule's bound state, as it's given. No barrier was searched between that state and the gas or a path's start, so the desorption barrier is taken as the binding's size. A reaction's values are those of the site where its path was followed, and its product may lie lower at another. A table of the fastest reaction's rates takes each method's own fastest at each temperature. A star marks what is bound to the surface, and ·H a molecule or ligand that has taken up a hydrogen.", "rates": {"about": "Rates are by transition-state theory, from each named method's energies on r²SCAN+rVV10's structures, with a value for each temperature. The spread is the range of the methods' logarithms. rev-vdW-DF2 and optB88-vdW are close kin, so their agreement shows little. Gases are ideal, with their translation, rigid rotation, symmetry number and spin. Calculated vibrations are r²SCAN+rVV10's harmonic ones, of the whole molecule and of the surface's light atoms that it engages. A small imaginary one counts as real, and any under 50 cm⁻¹ is raised to that. Estimated vibrations come from a rule of ours, which turns a gas's rigid motions into soft vibrations and is fitted to calculated ones, so their prefactors are only typical ones. On 919 calculated states, most of them outside that fit, it misses the free energy's thermal part by 12% on average (about 13-fold in a rate at 280 °C), and by far more with bulky ligands, so it's shifted to match a like calculated state where there is one. Where H₂ meets a precursor's fragment, the estimate for a top or an added product is instead the median of the like calculated ones, which misses those by 7% on average. Every site is taken to cover 0.2 nm², to match the calculated one, to ignore its neighbours and to trap each molecule that strikes it while it's empty. Desorption follows from that by detailed balance. “At once” marks a constant over kT/h, about 10¹³ s⁻¹, where this theory fails and no spread is given. A reaction's rate is how fast an unreacted site is converted for good, if that were its only reaction. A product can fall back until its by-product leaves, or until a further step uses it up, which is assumed to take a second. Only the time that a site spends unreacted is counted, so a rate can exceed that step's. The rate includes the wait for a molecule, so it can't exceed the collisions, and methods that all reach that limit may still differ on the barrier. Tunnelling, other conformers and a weakly bound molecule's free gliding are left out, so the spread isn't the whole error. These are single steps on an ideal face, and not rates of growth.", "celsius": [150, 250, 350], "pressures_Pa": {"co-reactant": 100}}, "surfaces": {"oxidised W": {"is": "amorphous WO₃ with 4.1 OH per nm² (a model of tungsten's native oxide)", "note": "This is one patch of 1.5 nm² of one glass, whose sites differ from each other and from other patches'. All of its W is W(VI), where a real native oxide has lower oxides and the metal beneath it, which can take or give electrons.", "slab's_band_edges_from_the_vacuum_eV": {"r²SCAN+rVV10": {"highest_filled": -8.19, "lowest_empty": -5.36}, "HSE06-D3(BJ)": {"highest_filled": -8.97, "lowest_empty": -5.14}}}, "SiO₂": {"is": "amorphous SiO₂ with 4.1 OH per nm²", "note": "This is one patch of 1.5 nm² of one glass, whose sites differ from each other and from other patches'. It has strained small rings, and hollows about 5 Å deep.", "slab's_band_edges_from_the_vacuum_eV": {"r²SCAN+rVV10": {"highest_filled": -8.15, "lowest_empty": -1.93}, "HSE06-D3(BJ)": {"highest_filled": -9.09, "lowest_empty": -1.75}}}}, "precursor_on_the_clean_surfaces": {"oxidised W": {"cell": "1.46 nm², 105 atoms before the gas, 1×1 k-points and 540 eV", "doubts": ["Some of these results are doubtful; see the notes after them."], "whole_molecule": {"held_by": "its charge, as an ion, with no bond or hydrogen bond, going by distances", "shortest_distances_Å": {"its H to the face's O": 2.22}, "bader_charge_of_the_bound_molecule_e": 0.9, "binding_energy_eV": {"r²SCAN+rVV10": -1.76, "rev-vdW-DF2": -1.48, "optB88-vdW": -1.92, "HSE06-D3(BJ)": -1.54, "spread": "0.44 eV (25%)"}, "vibrations": "calculated"}, "fastest_reaction_by_r²SCAN+rVV10_at_250_C": {"equation": "Mo(PhEt)₂ → Mo(PhEt)* + PhEt", "doubts": ["Some of these results are doubtful; see the notes after them."], "sort": "loss of its PhEt to the gas", "lengths_at_its_top_Å": {"Mo–C, parting": 3.31, "Mo–O, forming": 2.03}, "barrier_eV": {"rev-vdW-DF2": 1.02, "optB88-vdW": 0.9, "HSE06-D3(BJ)": 0.87}, "top_eV": {"rev-vdW-DF2": -0.46, "optB88-vdW": -1.02, "HSE06-D3(BJ)": -0.66}, "vibrations": "calculated and estimated", "notes_on_the_results": {"doubts": ["A constrained structure stands in for its transition state, so its rate is rough."]}}, "note_on_the_rates": "They take the molecule to wait as the bound ion, whose coverage isn't known. An empty site's rate, which is an upper limit, has a log10 of 1.6 at 250 °C in r²SCAN+rVV10.", "other_reactions": [{"equation": "O–H* + Mo(PhEt)₂ → O–Mo(PhEt)(PhEt·H)*", "doubts": ["Some of these results are doubtful; see the notes after them."], "r²SCAN+rVV10": {"top_eV": -0.63, "reaction_energy_eV": -1.17}, "notes_on_the_results": {"doubts": ["At 250 °C its product mostly falls back.", "Another proposed path, which might be lower, came to nothing in DFT.", "The total spin changes on its way, and that crossing wasn't calculated.", "Its path passes through a reacted state 0.3 eV below its product in r²SCAN+rVV10, in which the new bonds aren't yet those of the equation. The reaction may stop there, and that earlier step has no rate of its own here."]}}, {"equation": "Mo(PhEt)₂ → C₁₆H₁₉Mo* + H*, by C–H scission", "doubts": ["Its top is the highest structure on the lowest way through all that DFT's search calculated, and may be no true saddle."], "r²SCAN+rVV10": {"reaction_energy_eV": -0.23}, "notes_on_the_results": {"doubts": ["At 250 °C its product mostly falls back."]}}], "notes_on_the_results": {"doubts": ["In r²SCAN+rVV10 both the bound molecule and the face have gained spin, so an electron has probably moved between them, and the binding includes that.", "The bound molecule is an ion, with a Bader charge of +0.9 e and no bond to the face.", "D3's coefficients for W switch near these structures, by a step of about 0.13 eV for each such atom, so HSE06-D3(BJ)'s values are less sure."]}}, "SiO₂": {"whole_molecule": {"held_by": "no bond or hydrogen bond, going by distances", "shortest_distances_Å": {"its Mo to the face's H": 2.83}, "bader_charge_of_the_bound_molecule_e": 0.12, "binding_energy_eV": {"r²SCAN+rVV10": -1.25, "optB88-vdW": -1.46, "HSE06-D3(BJ)": -1.32, "ωB97M-V": -1.36}, "vibrations": "calculated", "desorption": {"log10_rate_constant_per_second": {"r²SCAN+rVV10": [5.3, 7.8, 9.5], "rev-vdW-DF2": [7.4, 9.5, 10.9], "optB88-vdW": [2.8, 5.8, 7.8], "HSE06-D3(BJ)": [4.4, 7.1, 8.9], "ωB97M-V": [4.0, 6.8, 8.6], "spread": [4.6, 3.7, 3.1]}}}, "fastest_reaction_by_r²SCAN+rVV10_at_250_C": {"equation": "O–H* + Mo(PhEt)₂ → O–Mo(PhEt)(PhEt·H)*", "doubts": ["Its top is the highest structure on the lowest way through all that DFT's search calculated, and may be no true saddle.", "Some of these results are doubtful; see the notes after them."], "sort": "addition of the face's O–H to its PhEt ligand and its Mo", "lengths_at_its_top_Å": {"O–H, parting": 2.18, "H–C, forming": 1.13, "Mo–O, forming": 3.33}, "bader_charge_of_the_gas's_atoms_at_its_end_e": 0.81, "barrier_eV": {"r²SCAN+rVV10": 1.15, "rev-vdW-DF2": 1.02, "optB88-vdW": 0.96}, "top_eV": {"r²SCAN+rVV10": -0.1, "rev-vdW-DF2": -0.05, "optB88-vdW": -0.5, "HSE06-D3(BJ)": -0.09, "spread": "0.45 eV (450%)"}, "reaction_energy_eV": {"r²SCAN+rVV10": -1.13, "rev-vdW-DF2": -1.01, "optB88-vdW": -1.49, "HSE06-D3(BJ)": -1.05, "spread": "0.48 eV (42%)"}, "vibrations": "calculated", "notes_on_the_results": {"doubts": ["An approximate top stands in for its transition state, so its rate is rough. By r²SCAN+rVV10 at 250 °C its product mostly falls back, so its rate rests on the assumed further step, and would be higher if that is quicker.", "Its reaction energy is that of a lower form of the product, to which no way was calculated."]}}, "other_reactions": [{"equation": "Mo(PhEt)₂ → Mo(PhEt)* + PhEt", "doubts": ["Some of these results are doubtful; see the notes after them."], "notes_on_the_results": {"doubts": ["Its top is a constrained structure, and no saddle."]}}]}}, "co_reactant_on_the_clean_surface": {"oxidised W": {"cell": "1.46 nm², 105 atoms before the gas, 1×1 k-points and 540 eV", "doubts": ["Some of these results are doubtful; see the notes after them."], "whole_molecule": {"held_by": "no bond or hydrogen bond, going by distances", "shortest_distances_Å": {"its H to the face's H": 2.03}, "bader_charge_of_the_bound_molecule_e": 0.01, "binding_energy_eV": {"r²SCAN+rVV10": -0.1, "rev-vdW-DF2": -0.09, "optB88-vdW": -0.11, "HSE06-D3(BJ)": -0.12, "ωB97M-V": -0.1, "spread": "0.03 eV (30%)"}, "vibrations": "calculated", "desorption": {"log10_rate_constant_per_second": {"r²SCAN+rVV10": ["at once", "at once", "at once"], "rev-vdW-DF2": ["at once", "at once", "at once"], "optB88-vdW": ["at once", "at once", "at once"], "HSE06-D3(BJ)": [12.9, 13.0, 13.0], "ωB97M-V": ["at once", "at once", "at once"]}}}, "fastest_reaction_by_r²SCAN+rVV10_at_250_C": {"equation": "OH* + H₂ → H* + H₂O", "doubts": ["Some of these results are doubtful; see the notes after them."], "sort": "condensation of its H–H with the face's O–H group", "lengths_at_its_top_Å": {"H–H, parting": 0.91, "H–O, forming": 1.34, "W–H, forming": 1.92}, "barrier_eV": {"rev-vdW-DF2": 1.65, "optB88-vdW": 1.72, "HSE06-D3(BJ)": 1.66, "ωB97M-V": 1.85}, "top_eV": {"rev-vdW-DF2": 1.56, "optB88-vdW": 1.61, "HSE06-D3(BJ)": 1.53, "ωB97M-V": 1.75}, "reaction_energy_with_the_by_product_in_the_gas_eV": {"r²SCAN+rVV10": 1.24, "rev-vdW-DF2": 1.17, "HSE06-D3(BJ)": 0.98, "ωB97M-V": 1.02}, "vibrations": "calculated and estimated", "notes_on_the_results": {"doubts": ["A constrained structure stands in for its transition state, so its rate is rough."]}}, "other_reactions": [{"equation": "H₂ → H* + H*", "r²SCAN+rVV10": {"top_eV": 1.65, "reaction_energy_eV": 0.95}, "notes_on_the_results": {"doubts": ["At 250 °C its product mostly falls back."]}}], "notes_on_the_results": {"doubts": ["D3's coefficients for W switch near these structures, by a step of about 0.12 eV for each such atom, so HSE06-D3(BJ)'s values are less sure."]}}}, "co_reactant_on_what_the_precursor_leaves_at_250_C": {"oxidised W": {"cell": "1.46 nm², 124 atoms before the gas, 1×1 k-points and 540 eV", "doubts": ["Some of these results are doubtful; see the notes after them."], "whole_molecule": {"held_by": "no bond or hydrogen bond, going by distances", "shortest_distances_Å": {"its H to the face's O": 2.49}, "bader_charge_of_the_bound_molecule_e": 0.0, "binding_energy_eV": {"r²SCAN+rVV10": -0.11, "rev-vdW-DF2": -0.11, "optB88-vdW": -0.15, "HSE06-D3(BJ)": -0.13, "spread": "0.04 eV (36%)"}, "vibrations": "calculated", "desorption": {"log10_prefactor_per_second_at_250_C": 13.2, "log10_rate_constant_per_second": {"r²SCAN+rVV10": [12.9, 13.0, 13.0], "rev-vdW-DF2": ["at once", 13.0, 13.0], "optB88-vdW": [12.5, 12.7, 12.7], "HSE06-D3(BJ)": [12.7, 12.8, 12.8], "spread": [null, 0.3, 0.3]}}}, "fastest_reaction_by_r²SCAN+rVV10_at_250_C": {"equation": "Mo(PhEt)* + H₂ → Mo(H₂)* + PhEt", "doubts": ["Some of these results are doubtful; see the notes after them."], "sort": "displacement of the fragment's PhEt", "lengths_at_its_top_Å": {"Mo–C, parting": 4.65, "Mo–H, forming": 1.64}, "reaction_energy_with_the_by_product_in_the_gas_eV": {"r²SCAN+rVV10": 1.4, "rev-vdW-DF2": 1.13, "optB88-vdW": 1.25, "HSE06-D3(BJ)": 1.57, "spread": "0.44 eV (31%)"}, "the_same_with_the_product_settled_to_a_lower_form_which_the_rates_do_not_use_eV": {"r²SCAN+rVV10": 1.15, "optB88-vdW": 0.84, "HSE06-D3(BJ)": 1.19}, "vibrations": "calculated and estimated", "log10_prefactor_per_second_at_250_C": 11.6, "notes_on_the_results": {"doubts": ["A constrained structure stands in for its transition state, so its rate is rough."]}}, "other_reactions": [{"equation": "Mo(PhEt)* + H₂ → MoH(PhEt·H)*", "doubts": ["Some of these results are doubtful; see the notes after them."], "r²SCAN+rVV10": {"reaction_energy_eV": 0.14}, "notes_on_the_results": {"doubts": ["At 250 °C its product mostly falls back.", "Its saddle is that of one stage of the reaction, and wasn't joined to the reactants and the product, so a higher one may lie on the way."]}}, {"equation": "Mo(PhEt)* + H₂ → MoH(PhEt)* + H*, with that H on an atom that held the fragment", "doubts": ["Some of these results are doubtful; see the notes after them."], "r²SCAN+rVV10": {"reaction_energy_eV": 0.25}, "notes_on_the_results": {"doubts": ["At 250 °C its product mostly falls back.", "A stretch of its way has no located saddle, and a higher one may lie there.", "The total spin changes on its way, and that crossing wasn't calculated.", "Its path passes through a reacted state 0.3 eV below its product in r²SCAN+rVV10, in which the new bonds aren't yet those of the equation. The reaction may stop there, and that earlier step has no rate of its own here.", "A path with a saddle 0.49 eV lower was passed over, for its poorer product or its other stages."]}}], "notes_on_the_results": {"doubts": ["D3's coefficients for W switch near these structures, by a step of about 0.13 eV for each such atom, so HSE06-D3(BJ)'s values are less sure."]}}}, "comparison": {"about": "These are calculated steps on ideal slabs, and no forecast of whether or where a film grows, even where the methods agree. A rule that we built on such steps called 22 of 50 published cases of selective deposition rightly (44%), where always saying “no selectivity” gets 25. What follows comes from the same states as the rates above. The precursor's uptake is how often an empty site gains it for at least a second. Where the bound molecule stays that long, every collision is assumed to count, less any that a calculated saddle before that state turns back. Otherwise it's the collisions times the chance of its likeliest reaction that leaves its central atom there. It has a range where a product can fall back or carry that atom off, or where the whole molecule, if it ignored its neighbours, would fill most sites but leaves within a second, as the further step that uses that state up takes a second or no time. Where r²SCAN+rVV10 has a by-product leave within that second, its calculated exit is the further step, and gives no range.", "log10_of_the_precursor's_uptake_on_oxidised W_over_that_on_SiO₂": {"r²SCAN+rVV10": ["5.9 to 7.4", "3.4 to 9.7", "2.6 to 8.1"], "rev-vdW-DF2": ["2.3 to 8.9", "1.6 to 6.1", "1.1 to 7.1"], "optB88-vdW": ["0.0 to 3.2", "1.9 to 6.2", "1.9 to 7.7"], "HSE06-D3(BJ)": ["4.2 to 8.4", "3.1 to 7.7", "2.4 to 8.4"], "spread": [5.9, 3.6, 1.5]}, "at_250_C": "By r²SCAN+rVV10, on oxidised W the precursor is taken up by reacting (Mo(PhEt)₂ → Mo(PhEt)* + PhEt), at very roughly 10^2 s⁻¹, or at about 10^4 s⁻¹ if the whole molecule, which is held as an ion, perhaps only one to a cell, but leaves within a second, is used up at once. On oxidised W that uptake is an empty site's, but if most sites hold the whole molecule as an ion, they react at about 10^0 s⁻¹. On oxidised W the top is no saddle, so the rate is rough. On oxidised W that reaction may have an easier way than the one that is given, so the rate may be too low. On SiO₂ the precursor is taken up by reacting (O–H* + Mo(PhEt)₂ → O–Mo(PhEt)(PhEt·H)*), at very roughly 10^-6 s⁻¹, or at very roughly 10^-2 s⁻¹ if that product, which can fall back, is used up at once. On SiO₂ the top is approximate, so the rate is rough. On SiO₂ that reaction may have an easier way than the one that is given, so the rate may be too low. Its calculated uptake is at least tenfold faster on oxidised W by all 4 methods."}}